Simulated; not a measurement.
{"formula": "Ba5Ru2O10", "space_group": "P6_3/mmc", "property": "vacancy", "of": {"defect": "Ru vacancy", "charge": 0}, "method": {"name": "r²SCAN supercell, relaxed in a fixed cell", "program": "dft", "known_error": "In 25 pure metals the vacancy's energy was 0.3 eV from the measured one on average and up to 1.1 eV off, and five vacancies other than O's in compounds with a gap were 0.2 to 1.1 eV too low; no alloy or metallic compound was checked, and of magnetic compounds only two oxides, whose O vacancies were 0.3 and 0.9 eV too high."}, "notes": ["Only the neutral defect was calculated, though in a crystal with a gap a charged one may cost less.", "The remaining notes are on the crystal's structure and ground state.", "A real form can lie above another if it is made at high pressure or temperature. DFT can also misrank two forms, as r²SCAN puts rutile above anatase, and hcp Co above bcc.", "r²SCAN can choose the wrong magnetic order, or give one to a crystal that really has none."], "caution": "The crystal's structure or ground state is in some doubt; see the notes after the results.", "values": {"formation_energy_with_its_atom_put_in_its_element_eV": null, "element_as": null, "change_of_net_moment_muB": null}, "structure": {"cell": {"a": 5.969, "c": 17.891}, "sites": [["Ba", "2c", "1/3", "2/3", 0.25], ["Ba", "4e", 0, 0, 0.1355], ["Ba", "4f", "1/3", "2/3", 0.0155], ["Ru", "4f", "1/3", "2/3", 0.6733], ["O", "2a", 0, 0, 0], ["O", "6h", 0.813, 0.626, 0.25], ["O", "12k", 0.4878, 0.9756, 0.6165]], "relaxed_in": "r²SCAN", "starting_structure": "a measured one from the Crystallography Open Database"}, "ground_state": {"method": "r²SCAN", "program": "dft", "energy_above_hull_meV_per_atom": 9, "magnetic_order": "antiferromagnetic"}, "notes_on_the_results": {"notes": ["Its energy isn't settled. Of the 97 atoms over 5.5 Å away, it moves 5 by more than the 0.5 Å that is allowed. The largest such move is O's 0.75 Å, so the supercell may be too small for it, or the crystal unstable. The crystal itself has a lower form, into which the defect lets it relax. With the atom put back, the supercell of 136 atoms relaxes to 10 meV per atom under the crystal, or 1.30 eV in all. There O has moved furthest, by 0.72 Å, and to within 0.1 Å the space group is Pca2_1. In a supercell of 136 atoms that repeats every 11.9 Å, the calculation gave 7.34 eV for the vacancy, against hcp Ru (space group P6_3/mmc). The vacancy is set against the supercell relaxed without it, which lies 1.30 eV under the undistorted crystal. A lone vacancy's energy in this crystal may be very different, so nothing here counts as a value. A learned potential (PET-OMat) finds the crystal itself ready to distort, as DFT does, so DFT started from the undistorted crystal. There was no general search for other minima, and one may be lower. Six further starting structures for DFT had a new bond or two between the vacancy's anions. One of those gave the lowest form. Its lead over the other forms may include the crystal's own gain.", "The remaining notes are on the crystal's structure and ground state.", "The crystal lies 9 meV per atom above another structure of this formula, one built by analogy with a form of Ba₅Nb₂O₁₀, in space group C222_1.", "Without a U, the gap in r²SCAN of a compound with moments on an open d shell can be several times too narrow.", "The ground state leaves out spin–orbit coupling, which is strong on Ru, and can change or remove the moments, and with them the order and any gap."]}, "run_times": {"this_property": ["The learned potential PET-OMat, relaxations of a supercell with a vacancy (135 atoms, 1 defect position): 2.8 min on 16 vCPUs (Intel Xeon).", "r²SCAN relaxation in a fixed cell, 8 runs (4 k-points, spin-polarised): from 3.2 min (136 atoms, 6 steps) to 13 min (135 atoms, 24 steps) on 16 vCPUs (AMD EPYC), summing to 51 min.", "r²SCAN single point, 6 runs (spin-polarised): from 17 s (68 atoms, 8 k-points) to 4.6 min (135 atoms, 8 k-points) on 16 vCPUs (AMD EPYC), summing to 14 min.", "Together these used 18 vCPU-hours.", "Its runs, timed or not, include those on the perfect crystal, but not any shared ones behind its element's energy."]}}